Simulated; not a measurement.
{"molecule": "Ti(NH3)", "what": "The cross section and rate for the ionisation of amminetitanium by electrons, with its polarisability, in the gas", "formula": "H3NTi", "ligands": {"NH3": "ammine"}, "about": "Each species is calculated as one molecule in vacuum, in its lowest form found. Molecules are chosen to fill series, and some have never been made.", "series": ["The ions of M(NH3), in the gas", "The ions of TiFₙ(NH3), in the gas", "The ions of TiClₙ(NH3), in the gas"], "method": {"structure": "The lowest form found of the neutral, a triplet, from starts that the learned potential OrbMol-v2 proposed. It was relaxed in ωB97X-D3(BJ), in PySCF.", "cross_section": "The binary-encounter-Bethe (BEB) model of Kim and Rudd (Phys. Rev. A 50, 3954), a formula with no fitted constant, on the binding and kinetic energies of Hartree–Fock orbitals from PySCF 2.15.1. Those are in def2-TZVP. The level with the largest share (98%) of the orbital that ωB97X-D3(BJ)'s ion lacks is moved to ωB97M-V's vertical ionisation energy, as is any that lies above that, and the others keep Hartree–Fock's energies, which are often too deep. The rates depend strongly on those levels, so they're rougher than the peak. It's the total over all the ions that a collision gives, but leaves out excitation followed by autoionisation. Orbitals of like energies are listed together. Atoms beyond Ne have that basis uncontracted, and SBKJC core potentials, after Huo and Kim (Chem. Phys. Lett. 319, 576). Ionisation from those cores is left out.", "on_G₀W₀'s_levels": "The same sum, on ωB97X-D3(BJ)'s orbitals in that basis, with their binding energies from PySCF's G₀W₀ (density-fitted, by analytic continuation), and with no level moved. Each estimates a band of the photoelectron spectrum, without spin–orbit coupling, though beyond about 20 eV a real band often breaks up into satellites. Levels that DFT puts deeper than 40 eV only keep DFT's energies, and are marked so. A level's make-up is Löwdin's, in the free atoms' orbitals. Each spin has levels of its own, which only roughly stand for the ion's multiplets.", "dipole_and_polarisability": "ωB97M-V without its VV10 term, in PySCF, with all electrons in x2c-TZVPPall and diffuse functions. The polarisability is the electronic part alone, from the dipole in small static fields."}, "checks_against_measurements": ["On 1 measured peak cross section of a transition metal's compound, BEB on Hartree–Fock's levels is off by 0.30 Å² (2.0%), but that is too few to judge. BEB on G₀W₀'s levels is off by 9.7%.", "The rates, and the cross sections away from the peak, aren't checked.", "On 23 measured first photoelectron bands of transition metals' compounds (mostly closed shells), G₀W₀ is off by a mean of 0.25 eV (2.6%) and at most 0.7 eV, which passes the limit of 5% that was set beforehand. Their deeper levels aren't checked.", "On 16 measured polarisabilities (of hydrides, halides, three metallocenes and OsO4), ωB97M-V is off by a mean of 0.31 Å³ (3.6%), which passes the limit of 6% that was set beforehand, as do its trends. It had no case like this one, so this counts as unchecked."], "vertical_ionisation_energy_eV": {"ωB97M-V": 5.27, "PBE0-D3(BJ)": 5.09, "r²SCAN-D4": 4.94, "B2GP-PLYP-D3(BJ)": 5.3, "CCSD(T)": 5.47}, "Hartree–Fock_orbitals_[binding_eV,kinetic_eV,electrons]": [[4.6, 7.7, 1, "moved to the ionisation energy"], [5.2, 10.4, 1, "moved to the ionisation energy"], [10.8, 104.1, 2], [14.8, 41.9, 2], [19.2, 35.9, 4], [33.2, 49.4, 2], [45.6, 64.8, 3], [50.2, 65.1, 3], [76.1, 36.7, 1], [79.8, 36.8, 1], [425.0, 601.9, 2]], "BEB_cross_section_Å²": {"8 eV": 3.26, "10 eV": 4.93, "12 eV": 6.1, "15 eV": 7.27, "20 eV": 8.46, "30 eV": 9.58, "50 eV": 9.68, "70 eV": 9.2, "100 eV": 8.35, "200 eV": 6.2, "500 eV": 3.55, "1000 eV": 2.14}, "its_peak": {"eV": 40, "Å²": 9.79}, "BEB_rate_coefficient_for_Maxwellian_electrons_m³_per_s": {"kT = 2 eV": {"value": 6.6e-15, "with_the_methods'_highest_and_lowest_ionisation_energies": [5.6e-15, 7.8e-15]}, "kT = 3 eV": {"value": 2e-14, "with_the_methods'_highest_and_lowest_ionisation_energies": [1.8e-14, 2.3e-14]}, "kT = 5 eV": {"value": 5.6e-14, "with_the_methods'_highest_and_lowest_ionisation_energies": [5.1e-14, 6.2e-14]}, "kT = 10 eV": {"value": 1.4e-13, "with_the_methods'_highest_and_lowest_ionisation_energies": [1.3e-13, 1.5e-13]}}, "on_G₀W₀'s_levels": {"G₀W₀_levels_[binding_eV,kinetic_eV,electrons,make-up]": [[5.1, 11.7, 1, "86% Ti 4s"], [5.7, 19.0, 1, "81% Ti 4s"], [7.2, 101.3, 2, "95% Ti 3d"], [13.5, 42.9, 2, "86% N 2p"], [18.2, 36.7, 4, "66% N 2p, 31% H 1s"], [29.2, 50.3, 2, "60% N 2s, 35% H 1s"], [40.8, 64.6, 3, "100% Ti 3p", "DFT's"], [43.0, 64.9, 3, "100% Ti 3p", "DFT's"], [66.2, 36.5, 1, "100% Ti 3s", "DFT's"], [68.2, 36.7, 1, "100% Ti 3s", "DFT's"], [393.6, 601.4, 2, "100% N 1s", "DFT's"]], "BEB_cross_section_Å²": {"8 eV": 2.54, "10 eV": 4.14, "12 eV": 5.31, "15 eV": 6.57, "20 eV": 8.01, "30 eV": 9.53, "50 eV": 10.2, "70 eV": 9.9, "100 eV": 9.16, "200 eV": 6.96, "500 eV": 4.03, "1000 eV": 2.43}, "its_peak": {"eV": 50, "Å²": 10.2}, "BEB_rate_coefficient_for_Maxwellian_electrons_m³_per_s": {"kT = 2 eV": 5.3e-15, "kT = 3 eV": 1.7e-14, "kT = 5 eV": 5e-14, "kT = 10 eV": 1.3e-13}, "agreement": "Its first level, at 5.12 eV, is 3% below ωB97M-V's vertical ionisation energy. Its peak is 4% above that on Hartree–Fock's levels, and its rate at kT = 3 eV is 16% below theirs."}, "in_ωB97M-V": {"dipole_moment_D": 4.38, "mean_polarisability_Å³": 22.1}, "atoms_in_ωB97X-D3(BJ)_Å": "Ti 0.000 0.000 0.000; N 0.929 -0.599 2.023; H 1.016 -1.611 2.098; H 1.858 -0.195 2.129; H 0.354 -0.274 2.798", "run_times": ["ωB97X-D3(BJ) relaxations of a neutral species, with its vibrations, and its single points in four functionals and with spin–orbit coupling, and its ions at that structure, its Hartree–Fock orbitals and its dipole in small fields, in PySCF (5 atoms): 581 s on 4 vCPUs (AMD EPYC).", "ωB97X-D3(BJ) single points of a neutral and its cation, with the neutral's Hartree–Fock orbitals and G0W0 levels, in PySCF (5 atoms): 38 s on 4 vCPUs (Intel Xeon)."]}